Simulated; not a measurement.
{"formula": "Ag4Hg3Sn2Se9", "space_group": "P1", "property": "spin–orbit splittings at the band edges", "method": {"name": "r²SCAN with spin–orbit coupling", "program": "dft", "known_error": "In our tests on 11 semiconductors with no atom heavier than tellurium, r²SCAN's split-off energies were typically 5% under the measured ones (in Carrier and Wei, arXiv:cond-mat/0403409), while its gaps are usually too narrow, and its spin splittings have had only one test against measurement (Sakano et al., arXiv:1205.3005)."}, "notes": ["The bands, and so the gap, were made self-consistent with spin–orbit coupling, with no atom moved.", "Coordinates of k are in the reciprocal axes of the conventional cell.", "The remaining notes are on the crystal's structure and ground state.", "r²SCAN+rVV10 puts Cu's and Ag's filled d levels too high, so such a compound's gap is typically 0.6 to 1.1 eV too narrow, and can close."], "caution": "Some of these results are doubtful; see the notes after them.", "structure": {"cell": {"a": 7.378, "b": 7.234, "c": 10.409, "alpha": 93.43, "beta": 89.21, "gamma": 119.06}, "sites": [["Ag", "1a", 0, 0, 0], ["Ag", "1a", 0.0659, 0.6698, 0.2767], ["Ag", "1a", 0.0318, 0.348, 0.6717], ["Ag", "1a", 0.3008, 0.6136, -0.1065], ["Hg", "1a", 0.3139, 0.4265, 0.3386], ["Hg", "1a", 0.8131, 0.8084, 0.5416], ["Hg", "1a", 0.6887, 0.0466, 0.2542], ["Sn", "1a", 0.3714, 1.0151, 0.6146], ["Sn", "1a", 0.6569, 0.3387, -0.0367], ["Se", "1a", -0.0422, 0.3379, 0.4113], ["Se", "1a", 0.0542, 0.0065, 0.729], ["Se", "1a", 0.4078, 0.6944, 0.658], ["Se", "1a", 0.3436, 1.0438, 0.3731], ["Se", "1a", 0.3401, 0.3562, 0.0456], ["Se", "1a", 0.6812, 0.366, 0.7123], ["Se", "1a", 0.6359, -0.0166, 0.0061], ["Se", "1a", 0.6955, 0.6849, 0.3146], ["Se", "1a", 1.0104, 0.649, 0.0267]], "relaxed_in": "r²SCAN+rVV10", "starting_structure": "a calculated one from the Materials Project"}, "values": {"r²SCAN_gap_without_the_coupling_eV": 0.54, "r²SCAN_gap_with_the_coupling_eV": 0.51, "valence_top_at": "near k = (0.02, 0.02, 0)", "conduction_bottom_at": "Γ", "valence_spin_splitting_meV": 24, "valence_spin_splitting_coefficient_α_eV_Å": 0.5, "conduction_spin_splitting_meV": 0, "conduction_spin_splitting_coefficient_α_eV_Å": 0.25}, "ground_state": {"method": "r²SCAN+rVV10", "program": "dft", "energy_above_hull_meV_per_atom": 28, "magnetic_order": "none"}, "notes_on_the_results": {"notes": ["r²SCAN's gap with the coupling, 0.51 eV, is well under HSE06's with spin–orbit coupling, 0.95, which can make the spin splittings many times too large.", "Without the coupling, neither edge is a threefold level that lies clear of the other bands, so no split-off energy is given.", "Spins at the valence edge: the band's two branches lie 24 meV apart. The edge lies 0.035 Å⁻¹ from Γ, where time reversal makes them meet, and 6.3 meV higher than the band there. Near Γ they part by 2αk, with a linear coefficient α of 0.50 eV Å roughly along [1 2 0], 0.11 roughly along [3 0 −1], and next to nothing at right angles to both. The spins keep mostly to one axis, roughly along [3 2 −2]. Their component along it makes up 97% of their squared length, with each direction of k weighted by its splitting squared. Rashba's pattern makes up 55% of the spins' squared length, with the same weights.", "Spins at the conduction edge: the band's two branches lie within 1 meV of each other. Near Γ they part by 2αk, with a linear coefficient α of 0.25 eV Å roughly along [2 3 3] and 0.08 across it. The spins mix Rashba's pattern with Dresselhaus's. Their component along any one axis makes up at most 87% of their squared length, with each direction of k weighted by its splitting squared. Rashba's pattern makes up 40% of the spins' squared length, with the same weights.", "The remaining notes are on the crystal's structure and ground state.", "The crystal's relaxation moved far from the starting structure."]}, "run_times": {"this_property": ["r²SCAN single point (18 atoms, 24 k-points): 62 s on 4 vCPUs (Intel Xeon Platinum 8488C).", "r²SCAN single point (18 atoms, 90 k-points): 22 s on 16 vCPUs (AMD EPYC).", "r²SCAN single point with band energies, 2 runs (18 atoms, 60 k-points): 55 s (bands at 15 k-points) and 11 min (bands at 178 k-points) on 4 vCPUs (AMD EPYC).", "r²SCAN single point with band energies (18 atoms, 60 k-points, bands at 7 k-points): 29 s on 16 vCPUs (AMD EPYC).", "r²SCAN+SOC single point with band energies (18 atoms, 48 k-points, with a search for the band edges over many further k-points): 3.1 min on 16 vCPUs (AMD EPYC).", "Together these used 1.9 vCPU-hours."]}}